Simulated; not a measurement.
{"material": "amorphous SiO₂/largely crystalline HfO₂ with an oxide layer of 50% B and 50% Ra", "family": "dipole layers between amorphous silica and largely crystalline hafnia", "design": {"dopant": "Ra", "codopant": "B", "share": 50}, "added_cations_1e14_per_cm2": {"B": 3.63, "Ra": 3.63}, "method": "Learned potentials made this structure. NEP89 quenched the two films, and PET-MAD relaxed them, and then, with every mass set to 25 u, melted the middle of the stack at 5000 K, held it at 3200 K for 4.5 ps, cooled it to 1400 K in 9 ps and then to 100 K, and relaxed it. r²SCAN at 500 eV (PAW, Γ point, dipole correction) then relaxed it for up to 12 steps, towards 0.12 eV/Å. Atoms tagged 0 stayed where the potentials put them, and those tagged 2 moved as one body. The undoped stacks' and crystalline oxides' values were calculated beforehand in the DFT code, with the same PAW files. A threshold shift is the vacuum step of a blank, which is the same stack with a layer of HfO₂, less this stack's.", "check_against_measurements": "This method missed its check: for six elements, differences between mean shifts were 0.32 V off, where 0.25 was allowed and predicting no change gives 0.44. That supports a large change's direction, and not its size. The other quantities are unchecked. No measured shift was compared for B. No measured shift was compared for Ra.", "limits": "There is no silicon channel, gate metal or fixed charge, and the layer was put at the interface by hand. The potentials have no explicit long-range electrostatics. PET-MAD's energies favour large dipoles more than r²SCAN's do, so it probably exaggerates differences between layers. The slab's free faces can set its gap. The melt's height is fixed by an assumed volume for each oxide, which the added thickness mostly repeats.", "note": "This is one small glass. Its step scatters from glass to glass by 0.6 to 1.2 V, depending on the layer, so only the mean of many is a prediction. A state's shares are as the DFT code divides it among the atoms, and another division would give other shares.", "zero_of_the_shifts": "The blank only adds HfO₂ to HfO₂, which should shift nothing, yet its vacuum step lies 0.26 ± 0.05 V from that of the stack with no layer, for an unknown cause. So the zero of these shifts is unsure by about that much, and those from the blank were mostly more negative than the measured ones.", "threshold_shift_of_all_cells_V": {"mean": -0.933, "standard_error": 0.08, "cells": 128, "mean_from_the_stack_with_no_layer": -0.669}, "r2SCAN": {"vacuum_step_hafnia_less_silica_eV": -0.138, "slab_gap_eV": 4.196, "highest_filled_state_shares": {"Si": 0.0, "O": 0.95, "Hf": 0.04, "B": 0.0, "Ra": 0.01}, "lowest_empty_state_shares": {"Si": 0.27, "O": 0.69, "Hf": 0.01, "B": 0.01, "Ra": 0.02}, "threshold_shift_V": -0.823, "largest_force_left_eV_per_angstrom": 0.089, "dopants": {"B": {"effective_coordination_number": 2.93, "oxygen_bond_angstrom": 1.373, "share_of_its_oxygens_on_Si": 0.58, "share_of_its_oxygens_on_Hf": 0.42}, "Ra": {"effective_coordination_number": 6.09, "oxygen_bond_angstrom": 2.782, "share_of_its_oxygens_on_Si": 0.33, "share_of_its_oxygens_on_Hf": 0.76}}, "Si_O_Si_bridges": 42, "oxygens_on_one_Si": 12, "O_O_bonds": 0}, "structure_from_the_learned_potentials": {"cell_angstrom": [10.5, 10.5, 29.0], "elements": "Si O Si O O Si Si O Si O O O O Si O Si O O O O Si O Si O O Si Si Si O O O O Si O O Si O O O Si O O O Si O Si O O O O O O O Si Si O O O O O O O Si Si Si O Si O O Si O O Hf Hf Hf Hf Hf O O O Hf Hf O Hf Hf O O O O O O Hf O O O O O O Hf Hf O Hf O O O O O O Hf O O O Hf O Hf O Hf Hf O O O O O Hf O Hf O O O O O Hf Hf O Hf Hf O O O O O O O O B O O O O Ra B O O O O O B Ra Ra Ra O B", "tags": "111100101001000000000101111000010101001010100010101100110001111111110011222122222111221121121212111112121112121222121121221212121221122121112122111111111111111111", "positions_angstrom": [[7.743, 5.039, 8.814], [4.302, 7.016, 13.753], [1.409, 1.934, 11.037], [3.825, 2.021, 17.806], [0.617, 8.298, 5.614], [5.634, 7.336, 8.295], [6.803, 3.438, 11.527], [6.863, 6.361, 8.745], [3.04, 1.864, 16.369], [8.092, 10.269, 7.691], [0.619, 5.64, 5.75], [4.93, 8.035, 9.59], [3.835, 1.949, 5.124], [0.667, 4.243, 6.58], [4.625, 6.351, 7.469], [8.202, 0.136, 6.096], [4.425, 3.103, 7.366], [7.179, 9.641, 5.284], [0.771, 4.534, 8.179], [8.822, 2.155, 8.325], [4.677, 1.736, 8.204], [7.265, 4.115, 10.125], [8.435, 2.931, 6.958], [2.611, 9.411, 9.506], [0.403, 5.342, 12.752], [3.066, 7.027, 12.687], [4.295, 1.442, 11.054], [1.352, 7.004, 6.21], [7.817, 1.752, 5.973], [5.42, 7.312, 5.123], [9.778, 3.491, 6.258], [0.062, 1.314, 11.737], [3.579, 0.453, 5.767], [9.156, 9.734, 14.887], [2.006, 3.444, 6.148], [3.908, 9.009, 10.382], [9.753, 10.49, 5.616], [1.272, 7.04, 7.844], [3.346, 8.213, 11.669], [5.799, 8.831, 5.689], [4.67, 10.359, 10.937], [2.869, 7.014, 5.662], [2.844, 1.591, 11.81], [7.788, 0.97, 8.739], [6.238, 1.427, 8.528], [0.658, 9.84, 6.112], [9.242, 5.733, 8.892], [2.009, 0.063, 5.558], [0.008, 9.67, 10.239], [0.725, 9.852, 7.721], [8.249, 0.598, 10.275], [9.037, 9.805, 12.456], [3.978, 0.544, 7.345], [3.627, 3.347, 5.97], [4.915, 10.124, 16.023], [1.396, 1.249, 9.552], [5.976, 8.555, 7.282], [4.214, 4.76, 5.371], [7.401, 4.099, 7.481], [2.896, 5.561, 11.99], [4.232, 1.022, 15.608], [3.965, 2.023, 9.599], [1.398, 5.083, 11.483], [0.385, 5.959, 8.793], [9.553, 0.119, 11.177], [6.567, 4.568, 12.759], [1.198, 10.154, 9.222], [1.328, 3.55, 11.027], [4.566, 9.791, 5.206], [4.319, 6.324, 5.866], [4.985, 9.481, 17.559], [0.967, 6.092, 10.292], [6.816, 4.386, 22.345], [9.403, 2.632, 23.444], [4.153, 9.635, 23.437], [1.902, 4.765, 17.004], [9.405, 9.632, 23.441], [8.256, 0.886, 23.869], [5.407, 6.133, 21.861], [2.685, 6.134, 22.056], [1.569, 4.385, 22.348], [3.884, 7.424, 17.628], [3.997, 8.993, 15.135], [10.395, 2.934, 19.727], [9.402, 6.131, 23.443], [5.447, 4.388, 23.82], [9.221, 7.336, 19.46], [1.364, 4.406, 20.338], [0.196, 7.887, 23.81], [3.057, 6.276, 16.16], [4.215, 7.838, 19.703], [1.569, 7.886, 22.34], [8.102, 2.965, 12.48], [8.255, 4.385, 23.872], [10.461, 9.788, 18.828], [0.196, 4.381, 23.818], [4.15, 3.839, 19.866], [1.334, 1.178, 20.206], [9.298, 5.371, 16.064], [1.766, 9.655, 19.525], [3.026, 3.42, 15.844], [6.818, 7.88, 22.342], [8.006, 9.555, 17.635], [2.682, 2.637, 22.06], [3.716, 0.336, 19.802], [1.639, 7.279, 13.462], [6.935, 0.31, 20.043], [0.158, 2.627, 21.862], [2.969, 2.326, 19.554], [7.937, 6.131, 22.05], [7.928, 4.522, 17.348], [5.403, 2.643, 21.861], [6.819, 0.885, 22.342], [2.682, 9.636, 22.049], [8.594, 9.337, 19.438], [5.445, 0.887, 23.809], [7.764, 5.974, 18.831], [5.303, 9.541, 19.72], [8.256, 7.878, 23.869], [8.225, 6.97, 16.828], [7.932, 2.637, 22.055], [3.006, 7.889, 23.867], [9.372, 4.723, 19.608], [4.153, 2.637, 23.446], [1.431, 7.842, 20.278], [1.567, 0.885, 22.342], [0.32, 6.014, 17.573], [3.006, 0.884, 23.868], [1.446, 3.094, 18.294], [0.155, 9.636, 21.856], [5.447, 7.886, 23.813], [7.558, 8.61, 15.854], [4.673, 5.717, 19.925], [3.005, 4.388, 23.877], [4.154, 6.136, 23.446], [0.458, 6.16, 19.642], [5.405, 9.631, 21.853], [0.312, 4.092, 15.918], [10.224, 6.612, 14.657], [2.856, 5.9, 18.656], [0.162, 6.13, 21.863], [9.147, 1.953, 18.646], [0.196, 0.88, 23.816], [7.929, 9.632, 22.06], [7.746, 3.998, 13.357], [2.427, 8.803, 17.857], [5.686, 7.457, 15.631], [7.775, 8.251, 13.829], [6.637, 4.814, 20.111], [5.376, 4.761, 15.33], [8.659, 9.252, 13.662], [6.406, 10.239, 15.507], [8.211, 4.35, 14.552], [1.688, 1.011, 16.24], [6.873, 8.083, 20.087], [5.586, 6.166, 18.156], [0.549, 6.385, 13.634], [9.708, 1.723, 16.065], [6.598, 2.477, 18.632], [1.025, 8.806, 15.768], [5.578, 2.356, 11.559], [4.673, 7.83, 14.803]]}, "structure_after_r2SCAN": {"cell_angstrom": [10.5, 10.5, 29.0], "elements": "Si O Si O O Si Si O Si O O O O Si O Si O O O O Si O Si O O Si Si Si O O O O Si O O Si O O O Si O O O Si O Si O O O O O O O Si Si O O O O O O O Si Si Si O Si O O Si O O Hf Hf Hf Hf Hf O O O Hf Hf O Hf Hf O O O O O O Hf O O O O O O Hf Hf O Hf O O O O O O Hf O O O Hf O Hf O Hf Hf O O O O O Hf O Hf O O O O O Hf Hf O Hf Hf O O O O O O O O B O O O O Ra B O O O O O B Ra Ra Ra O B", "tags": "111100101001000000000101111000010101001010100010101100110001111111110011222122222111221121121212111112121112121222121121221212121221122121112122111111111111111111", "positions_angstrom": [[7.733, 5.035, 8.816], [4.191, 7.021, 13.695], [1.373, 1.921, 11.017], [3.631, 2.047, 17.722], [0.617, 8.298, 5.614], [5.634, 7.336, 8.295], [6.731, 3.452, 11.498], [6.863, 6.361, 8.745], [2.909, 1.937, 16.253], [8.092, 10.269, 7.691], [0.619, 5.64, 5.75], [4.922, 8.033, 9.575], [3.835, 1.949, 5.124], [0.667, 4.243, 6.58], [4.625, 6.351, 7.469], [8.202, 0.136, 6.096], [4.425, 3.103, 7.366], [7.179, 9.641, 5.284], [0.771, 4.534, 8.179], [8.822, 2.155, 8.325], [4.677, 1.736, 8.204], [7.217, 4.11, 10.088], [8.435, 2.931, 6.958], [2.619, 9.416, 9.454], [0.321, 5.298, 12.716], [2.971, 7.001, 12.63], [4.259, 1.421, 11.046], [1.352, 7.004, 6.21], [7.817, 1.752, 5.973], [5.42, 7.312, 5.123], [9.778, 3.491, 6.258], [0.04, 1.276, 11.705], [3.579, 0.453, 5.767], [8.992, 9.764, 14.815], [2.006, 3.444, 6.148], [3.884, 8.994, 10.368], [9.753, 10.49, 5.616], [1.272, 7.04, 7.844], [3.263, 8.186, 11.605], [5.799, 8.831, 5.689], [4.637, 10.34, 10.927], [2.869, 7.014, 5.662], [2.804, 1.575, 11.786], [7.788, 0.97, 8.739], [6.238, 1.427, 8.528], [0.658, 9.84, 6.112], [9.232, 5.725, 8.853], [2.009, 0.063, 5.558], [0.008, 9.643, 10.216], [0.725, 9.852, 7.721], [8.246, 0.581, 10.254], [9.008, 9.735, 12.394], [3.978, 0.544, 7.345], [3.627, 3.347, 5.97], [4.747, 10.202, 15.88], [1.374, 1.246, 9.526], [5.976, 8.555, 7.282], [4.214, 4.76, 5.371], [7.401, 4.099, 7.481], [2.837, 5.526, 11.947], [4.102, 1.121, 15.464], [3.936, 1.995, 9.581], [1.337, 5.051, 11.474], [0.373, 5.958, 8.79], [9.538, 0.076, 11.16], [6.439, 4.579, 12.688], [1.196, 10.149, 9.222], [1.273, 3.53, 10.983], [4.566, 9.791, 5.206], [4.319, 6.324, 5.866], [4.754, 9.577, 17.417], [0.922, 6.082, 10.286], [6.561, 4.457, 22.236], [9.148, 2.704, 23.335], [3.898, 9.706, 23.327], [1.714, 4.812, 16.88], [9.151, 9.704, 23.332], [8.002, 0.957, 23.76], [5.152, 6.205, 21.752], [2.43, 6.206, 21.947], [1.314, 4.457, 22.239], [3.646, 7.492, 17.512], [3.842, 9.069, 14.965], [10.168, 2.998, 19.656], [9.148, 6.203, 23.334], [5.192, 4.46, 23.711], [9.005, 7.425, 19.338], [1.158, 4.48, 20.23], [-0.058, 7.959, 23.701], [2.825, 6.371, 16.043], [4.011, 7.906, 19.58], [1.315, 7.957, 22.231], [8.041, 3.022, 12.425], [8.0, 4.457, 23.763], [10.231, 9.869, 18.68], [-0.059, 4.452, 23.708], [3.929, 3.908, 19.733], [1.096, 1.256, 20.102], [9.162, 5.43, 15.987], [1.524, 9.713, 19.384], [2.92, 3.508, 15.786], [6.564, 7.952, 22.232], [7.729, 9.626, 17.562], [2.428, 2.709, 21.951], [3.464, 0.387, 19.704], [1.52, 7.271, 13.334], [6.668, 0.385, 19.965], [-0.097, 2.699, 21.753], [2.736, 2.395, 19.442], [7.682, 6.203, 21.941], [7.768, 4.571, 17.243], [5.149, 2.715, 21.751], [6.565, 0.957, 22.233], [2.427, 9.708, 21.939], [8.363, 9.45, 19.343], [5.191, 0.958, 23.7], [7.565, 6.054, 18.72], [5.068, 9.628, 19.595], [8.002, 7.95, 23.76], [8.04, 7.028, 16.73], [7.677, 2.708, 21.946], [2.751, 7.96, 23.758], [9.161, 4.804, 19.509], [3.898, 2.708, 23.337], [1.198, 7.918, 20.168], [1.312, 0.956, 22.233], [0.115, 6.044, 17.477], [2.751, 0.955, 23.758], [1.202, 3.138, 18.183], [-0.1, 9.708, 21.747], [5.192, 7.957, 23.704], [7.389, 8.671, 15.771], [4.457, 5.791, 19.801], [2.751, 4.46, 23.768], [3.9, 6.207, 23.337], [0.233, 6.232, 19.526], [5.15, 9.702, 21.744], [0.156, 4.142, 15.793], [10.073, 6.671, 14.534], [2.642, 5.971, 18.545], [-0.093, 6.202, 21.754], [8.878, 1.921, 18.767], [-0.058, 0.952, 23.707], [7.674, 9.704, 21.95], [7.635, 4.049, 13.3], [2.202, 8.868, 17.732], [5.512, 7.548, 15.573], [7.616, 8.271, 13.725], [6.414, 4.927, 20.017], [5.3, 4.866, 15.376], [8.526, 9.245, 13.598], [6.233, 10.274, 15.342], [8.05, 4.394, 14.501], [1.566, 1.092, 16.094], [6.655, 8.161, 19.985], [5.369, 6.221, 18.025], [0.424, 6.39, 13.552], [9.539, 1.697, 16.214], [6.325, 2.616, 18.648], [0.966, 8.956, 15.506], [5.542, 2.333, 11.518], [4.528, 7.893, 14.71]]}, "run_times": ["melt and quench of 2 cells with the learned potential PET-MAD, 64 runs (162 atoms): 3,363 to 5,382 s each on 4 vCPUs (AMD EPYC).", "r²SCAN relaxation, 128 runs (162 atoms): 277 to 1,927 s each on 16 vCPUs (AMD EPYC, Intel Xeon).", "HSE06 single point, 4 runs (162 atoms): 402 to 919 s each on 16 vCPUs (AMD EPYC, Intel Xeon)."]}